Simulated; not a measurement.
{"molecule": "InMeI", "what": "The cross section and rate for the ionisation of iodo(methyl)indium by electrons, with its polarisability, in the gas", "formula": "CH3IIn", "ligands": {"Me": "methyl"}, "about": "Each species is calculated as one molecule in vacuum, in its lowest form found. Molecules are chosen to fill series, and some have never been made.", "series": ["The ions of MMeI, in the gas", "The ions of InIX, in the gas", "The ions of InMeX, in the gas", "The ions of InMeₙI, in the gas", "The ions of InMe₂₋ₙIₙ, in the gas", "The ions of InMeIₙ, in the gas"], "method": {"structure": "The lowest form found of the neutral, a doublet, from starts that the learned potential OrbMol-v2 proposed. It was relaxed in ωB97X-D3(BJ), in PySCF.", "cross_section": "The binary-encounter-Bethe (BEB) model of Kim and Rudd (Phys. Rev. A 50, 3954), a formula with no fitted constant, on the binding and kinetic energies of Hartree–Fock orbitals from PySCF 2.15.1. Those are in def2-TZVP. The level with the largest share (96%) of the orbital that ωB97X-D3(BJ)'s ion lacks is moved to ωB97M-V's vertical ionisation energy, as is any that lies above that, and the others keep Hartree–Fock's energies, which are often too deep. The rates depend strongly on those levels, so they're rougher than the peak. It's the total over all the ions that a collision gives, but leaves out excitation followed by autoionisation. Orbitals of like energies are listed together. Atoms beyond Ne have that basis uncontracted, and SBKJC core potentials, after Huo and Kim (Chem. Phys. Lett. 319, 576). Ionisation from those cores is left out.", "on_G₀W₀'s_levels": "The same sum, on ωB97X-D3(BJ)'s orbitals in that basis, with their binding energies from PySCF's G₀W₀ (density-fitted, by analytic continuation), and with no level moved. Each estimates a band of the photoelectron spectrum, without spin–orbit coupling, though beyond about 20 eV a real band often breaks up into satellites. Levels that DFT puts deeper than 40 eV only keep DFT's energies, and are marked so. A level's make-up is Löwdin's, in the free atoms' orbitals. Each spin has levels of its own, which only roughly stand for the ion's multiplets.", "dipole_and_polarisability": "ωB97M-V without its VV10 term, in PySCF, with all electrons in x2c-TZVPPall and diffuse functions. The polarisability is the electronic part alone, from the dipole in small static fields."}, "checks_against_measurements": ["On 13 measured peak cross sections of main-group molecules (etchants, CO2 and halides of Si, Ga, Ge and Sn), BEB on Hartree–Fock's levels is off by a mean of 1.54 Å² (20.6%), and it misses the limits that were set beforehand (20% in values, 50% in their differences, and 85% of those with the right sign). Its mean signed error is -9.8%, and its largest is 3.71 Å². Its differences between related molecules are 38% off, and 10 of the 11 that are clearly not zero have the right sign. On those 13, BEB on G₀W₀'s levels is off by 22.7%, and misses the limits too. On 7 more (alcohols, oxides of nitrogen and C2H2), which are too few to judge, the two are off by 12.5% and 20.6%, or 16.1% and 19.5% with a rough value for SiMe4.", "The rates, and the cross sections away from the peak, aren't checked.", "On 240 measured photoelectron bands up to 20 eV, of 50 small closed-shell molecules with no metal (matched in order), G₀W₀ is off by a mean of 0.24 eV (1.6%) and at most 1.0 eV, which passes the limit of 3% that was set beforehand. On 58 measured first bands of closed shells, many with heavy atoms, G₀W₀ is off by a mean of 0.15 eV (1.3%) and at most 0.5 eV, which passes the limit of 3% that was set beforehand. Radicals' aren't checked.", "On 16 measured polarisabilities (of hydrides, halides, three metallocenes and OsO4), ωB97M-V is off by a mean of 0.31 Å³ (3.6%), which passes the limit of 6% that was set beforehand, as do its trends. It had no case like this one, so this counts as unchecked."], "vertical_ionisation_energy_eV": {"ωB97M-V": 7.58, "PBE0-D3(BJ)": 7.54, "r²SCAN-D4": 7.58, "B2GP-PLYP-D3(BJ)": 7.5, "CCSD(T)": 7.49}, "Hartree–Fock_orbitals_[binding_eV,kinetic_eV,electrons]": [[8.0, 19.6, 1, "moved to the ionisation energy"], [9.6, 16.8, 1], [9.9, 13.1, 3], [9.9, 17.6, 1], [11.1, 21.9, 1], [12.8, 18.4, 1], [14.0, 20.0, 1], [15.4, 26.0, 4], [23.4, 14.0, 2], [24.9, 37.3, 1], [25.5, 41.2, 1], [28.5, 120.4, 10], [97.9, 89.6, 6], [145.2, 59.7, 2], [305.5, 435.9, 2]], "BEB_cross_section_Å²": {"8 eV": 0.0706, "10 eV": 0.505, "12 eV": 1.91, "15 eV": 3.95, "20 eV": 6.94, "30 eV": 10.3, "50 eV": 12.5, "70 eV": 12.6, "100 eV": 11.8, "200 eV": 9.03, "500 eV": 5.24, "1000 eV": 3.18}, "its_peak": {"eV": 60, "Å²": 12.7}, "BEB_rate_coefficient_for_Maxwellian_electrons_m³_per_s": {"kT = 2 eV": {"value": 9.2e-16, "with_the_methods'_highest_and_lowest_ionisation_energies": [9.2e-16, 9.4e-16]}, "kT = 3 eV": {"value": 5.6e-15, "with_the_methods'_highest_and_lowest_ionisation_energies": [5.6e-15, 5.7e-15]}, "kT = 5 eV": {"value": 2.8e-14, "with_the_methods'_highest_and_lowest_ionisation_energies": [2.8e-14, 2.8e-14]}, "kT = 10 eV": {"value": 1.1e-13, "with_the_methods'_highest_and_lowest_ionisation_energies": [1.1e-13, 1.1e-13]}}, "on_G₀W₀'s_levels": {"G₀W₀_levels_[binding_eV,kinetic_eV,electrons,make-up]": [[7.7, 22.1, 1, "28% In 5s, 25% In 5p"], [9.4, 14.8, 2, "88% I 5p"], [9.5, 13.1, 2, "94% I 5p"], [9.7, 20.1, 1, "55% I 5p, 27% C 2p"], [10.4, 22.4, 1, "50% I 5p, 34% C 2p"], [12.6, 19.8, 1, "41% In 5s, 26% I 5p"], [13.3, 20.3, 1, "46% In 5s, 26% C 2p"], [14.4, 26.5, 4, "58% C 2p, 37% H 1s"], [20.3, 20.1, 2, "78% I 5s"], [22.1, 41.6, 2, "42% C 2s, 34% H 1s"], [24.8, 117.5, 10, "97% In 4d"], [85.5, 89.9, 6, "100% In 4p", "DFT's"], [128.7, 60.5, 2, "99% In 4s", "DFT's"], [279.6, 435.5, 2, "99% C 1s", "DFT's"]], "BEB_cross_section_Å²": {"8 eV": 0.0431, "10 eV": 0.619, "12 eV": 2.13, "15 eV": 4.35, "20 eV": 7.51, "30 eV": 11.2, "50 eV": 13.6, "70 eV": 13.7, "100 eV": 12.8, "200 eV": 9.79, "500 eV": 5.69, "1000 eV": 3.45}, "its_peak": {"eV": 60, "Å²": 13.8}, "BEB_rate_coefficient_for_Maxwellian_electrons_m³_per_s": {"kT = 2 eV": 1e-15, "kT = 3 eV": 6.1e-15, "kT = 5 eV": 3e-14, "kT = 10 eV": 1.2e-13}, "agreement": "Its first level, at 7.71 eV, is 1% above ωB97M-V's vertical ionisation energy without its spin–orbit shift. Its peak is 9% above that on Hartree–Fock's levels, and its rate at kT = 3 eV is 9% above theirs."}, "in_ωB97M-V": {"dipole_moment_D": 2.97, "mean_polarisability_Å³": 14.6}, "atoms_in_ωB97X-D3(BJ)_Å": "In 0.000 0.000 0.000; C -0.907 0.405 -1.950; H -1.974 0.191 -1.858; H -0.454 -0.284 -2.665; H -0.746 1.436 -2.258; I -0.463 -2.447 0.954", "run_times": ["ωB97X-D3(BJ) relaxations of a neutral species, with its vibrations, and its single points in four functionals and with spin–orbit coupling, and its ions at that structure, its Hartree–Fock orbitals and its dipole in small fields, in PySCF (6 atoms): 434 s on 4 vCPUs (AMD EPYC).", "ωB97X-D3(BJ) single points of a neutral and its cation, with the neutral's Hartree–Fock orbitals and G0W0 levels, in PySCF (6 atoms): 65 s on 4 vCPUs (AMD EPYC)."]}